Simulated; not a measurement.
{"formula": "NaLiSO4", "space_group": "P31c", "property": "dielectric response", "method": {"name": "r²SCAN perturbation theory, at 0 K", "program": "dft", "known_error": "In our tests against measurements, in r²SCAN, electronic permittivities of main-group and closed-shell compounds were typically 4% too high (65 crystals), and static ones under 20 were 4% off (85, mostly measured at room temperature)."}, "notes": ["The indices and the reflectance, at normal incidence, hold well below the gap and above the vibrations, and the polarisability is by Clausius and Mossotti's relation. A single permittivity is a mean over directions, and the single index and the reflectance follow from the mean electronic permittivity. The principal indices are listed lowest first, and the birefringence is their spread.", "Tensors have x along a and y in the plane of a and b, and a Born tensor is that of the atom at its site's listed position, with a row for each direction of the field. An element's sites are numbered in the structure's order.", "The listed frequencies are harmonic, at Γ and transverse, with each degenerate set given once. Stability away from Γ wasn't calculated.", "The static permittivity is for a cell that keeps its shape, so it leaves out any part from a piezoelectric strain.", "The remaining notes are on the crystal's structure and ground state.", "The gap in r²SCAN is typically 20 to 30% too narrow, by our tests."], "values": {"static_permittivity": 6.3, "electronic_permittivity": 2.25, "ionic_permittivity": 4.05, "refractive_index": 1.5, "principal_refractive_indices": [1.497, 1.497, 1.503], "birefringence": 0.006, "reflectance_below_the_gap": 0.04, "electronic_polarisability_Å3_per_formula_unit": 5.74, "static_permittivity_tensor": [[5.92, 0, 0], [0, 5.92, 0], [0, 0, 7.05]], "electronic_permittivity_tensor": [[2.24, 0, 0], [0, 2.24, 0], [0, 0, 2.26]], "born_charges_e": [{"site": "Na", "mean": 1.12, "tensor": [[1.14, 0.03, 0.01], [0.03, 1.07, -0.02], [0, 0.02, 1.16]]}, {"site": "Li", "mean": 1.08, "tensor": [[1.05, -0.02, 0.19], [-0.07, 1.13, -0.01], [-0.02, 0.05, 1.07]]}, {"site": "S1", "mean": 3.39, "tensor": [[3.35, -0.05, 0], [0.05, 3.35, 0], [0, 0, 3.49]]}, {"site": "S2", "mean": 3.25, "tensor": [[3.25, -0.08, 0], [0.08, 3.25, 0], [0, 0, 3.24]]}, {"site": "S3", "mean": 3.28, "tensor": [[3.31, -0.01, 0], [0.01, 3.31, 0], [0, 0, 3.23]]}, {"site": "O1", "mean": -1.49, "tensor": [[-1.04, -0.02, 0], [0.02, -1.04, 0], [0, 0, -2.4]]}, {"site": "O2", "mean": -1.38, "tensor": [[-1.04, 0.03, 0], [-0.03, -1.04, 0], [0, 0, -2.08]]}, {"site": "O3", "mean": -1.35, "tensor": [[-0.99, -0.02, 0], [0.02, -0.99, 0], [0, 0, -2.08]]}, {"site": "O4", "mean": -1.39, "tensor": [[-1.0, 0.01, -0.03], [0.06, -1.95, -0.39], [-0.01, -0.36, -1.21]]}, {"site": "O5", "mean": -1.37, "tensor": [[-2.1, 0.1, -0.29], [0.09, -0.94, 0.02], [-0.32, 0.03, -1.08]]}, {"site": "O6", "mean": -1.34, "tensor": [[-1.76, 0.43, 0.22], [0.39, -1.18, -0.17], [0.26, -0.17, -1.09]]}], "infrared_active_frequencies_cm-1": [75, 79, 87, 103, 105, 109, 113, 121, 123, 127, 132, 145, 151, 157, 158, 163, 174, 186, 188, 198, 204, 213, 222, 237, 248, 308, 333, 335, 393, 409, 414, 415, 420, 467, 477, 478, 481, 487, 495, 501, 614, 616, 620, 625, 627, 636, 639, 646, 656, 957, 989, 1022, 1058, 1113, 1118, 1135, 1142, 1142, 1155, 1170, 1175], "permittivity_that_each_adds": [0.34, 0.48, 0.0, 0.3, 0.03, 0.0, 0.01, 0.41, 0.02, 0.0, 0.02, 0.06, 0.12, 0.16, 0.05, 0.0, 0.16, 0.01, 0.0, 0.12, 0.07, 0.24, 0.0, 0.07, 0.09, 0.05, 0.05, 0.11, 0.0, 0.32, 0.03, 0.01, 0.12, 0.0, 0.02, 0.0, 0.02, 0.01, 0.0, 0.05, 0.01, 0.05, 0.0, 0.0, 0.03, 0.0, 0.0, 0.02, 0.01, 0.01, 0.0, 0.0, 0.05, 0.16, 0.01, 0.01, 0.06, 0.02, 0.02, 0.0, 0.01], "other_optical_frequencies_cm-1": [67, 95, 121, 143, 158, 169, 207, 231, 249, 344, 441, 478, 629, 644, 676, 969, 989, 1022, 1099, 1138, 1219], "highest_polar_longitudinal_frequency_cm-1": 1217}, "measured": ["The measured refractive index is 1.495, for light polarised along c, on a sample made by melting (Swanson et al., NBS Monograph 25, Section 6, 1968).", "The measured refractive index is 1.491, for light polarised in the basal plane, on a sample made by melting (Swanson et al., NBS Monograph 25, Section 6, 1968).", "An index that is measured with visible or near-infrared light lies above its long-wavelength limit, and the more so the nearer the light is to the gap.", "Measured: refractive index 1.49 (trigonal 3m, in the basal plane)."], "structure": {"cell": {"a": 7.597, "c": 9.835}, "sites": [["Na", "6c", 0.0263, 0.4813, 0], ["Li", "6c", 0.037, 0.791, 0.2287], ["S", "2a", 0, 0, 0.4885], ["S", "2b", "1/3", "2/3", 0.2947], ["S", "2b", "1/3", "2/3", 0.7261], ["O", "2a", 0, 0, 0.3351], ["O", "2b", "1/3", "2/3", 0.1448], ["O", "2b", "1/3", "2/3", 0.8762], ["O", "6c", 0.0983, 0.2119, 0.0383], ["O", "6c", 0.1593, 0.6831, 0.6748], ["O", "6c", 0.2293, 0.7742, 0.347]], "relaxed_in": "r²SCAN", "starting_structure": "a measured one from the Crystallography Open Database"}, "ground_state": {"method": "r²SCAN", "program": "dft", "energy_above_hull_meV_per_atom": 0, "magnetic_order": "none"}, "notes_on_the_results": {"notes": ["Of the 4.05 that the ions add to the mean permittivity, 0.48 comes from the vibration at 79 cm⁻¹ (kinetic energy 88% O and 11% Na), 0.41 from that at 121 cm⁻¹ (57% O, 26% Na and 14% S) and 0.34 from that at 75 cm⁻¹ (64% O and 28% Na). The polar vibrations' mean frequency, weighted by what each adds and taken over inverse squares, is 130 cm⁻¹.", "The lowest optical vibration's kinetic energy is 89% O, and the highest one's 55% O and 44% S."]}, "run_times": {"this_property": ["r²SCAN DFPT Γ-point phonons, permittivity and Born charges with their ground state (42 atoms, 3×3×3 k-mesh, further k-points of its own for the field's response): 3.3 min on 16 vCPUs (Intel Xeon)."]}}